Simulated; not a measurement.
{"formula": "Pt12AuIn3", "space_group": "P4/mmm", "property": "plasma frequency and Fermi velocity", "method": {"name": "r²SCAN", "program": "The DFT code and BoltzTraP2 26.3.1", "known_error": "In our tests on 28 metals, its plasma frequencies missed the measured ones by 13% in the median and were mostly too high, most of all in the magnets Fe and FeSn, at 1.7 and 2.6 times the measured."}, "notes": ["BoltzTraP2 interpolated the bands from 1309 irreducible k-points. The sums over the Fermi surface are at 300 K, without spin–orbit coupling. The plasma frequency is Drude's, unscreened. All electrons are taken to have one mean free path λ, which isn't calculated. Correlations that make electrons heavier are left out."], "structure": {"cell": {"a": 4.007, "c": 16.031}, "sites": [["Pt", "1a", 0, 0, 0], ["Pt", "1b", 0, 0, 0.5], ["Pt", "2g", 0, 0, 0.2498], ["Pt", "4i", 0, 0.5, 0.1249], ["Pt", "4i", 0, 0.5, 0.3745], ["Au", "1c", 0.5, 0.5, 0], ["In", "1d", 0.5, 0.5, 0.5], ["In", "2h", 0.5, 0.5, 0.2486]], "relaxed_in": "r²SCAN", "starting_structure": "a calculated one from the Alexandria database"}, "values": {"plasma_frequency_eV": 4.12, "rms_fermi_velocity_1e5_m_per_s": 3.17, "resistivity_times_mean_free_path_1e-16_ohm_m2": 10.3, "lowest_plasma_frequency_eV": 3.4, "highest_plasma_frequency_eV": 4.43, "resistivity_times_mean_free_path_along_best_axis_1e-16_ohm_m2": 9.01, "resistivity_times_mean_free_path_along_worst_axis_1e-16_ohm_m2": 14.5}, "ground_state": {"method": "r²SCAN", "program": "dft", "energy_above_hull_meV_per_atom": 23, "magnetic_order": "none"}, "notes_on_the_results": {"notes": ["The plasma frequency is 4.43 eV in the ab plane and 3.40 along c, with a root mean square of 4.12. On their own k-mesh, these sums have 1.04 states per eV and atom at the Fermi level.", "The resistivity times λ is 9.01 × 10⁻¹⁶ Ω m² in the ab plane and 14.5 along c, with a harmonic mean of 10.3."]}, "run_times": {"this_property": ["r²SCAN single point with band energies, 10 runs (16 atoms, 196 k-points): from 12 s (bands at 40 k-points) to 53 s (bands at 320 k-points) on 16 vCPUs (AMD EPYC), summing to 5.7 min.", "BoltzTraP2, band interpolation and Boltzmann transport, 5 runs (16 atoms): from 3 s (14 bands, 90 irreducible k-points) to 19 s (15 bands, 1,309 irreducible k-points) on 4 vCPUs (AMD EPYC), summing to 39 s.", "Together these used 94 vCPU-minutes."]}}